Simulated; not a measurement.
{"formula": "In8SbAs7", "space_group": "F-43m", "property": "a calculation that gave no result", "of": {"calculation": "a search for hops in a learned potential", "settings": {"ion": "In", "by": "vacancy"}}, "method": {"name": "a search for hops in a learned potential, for the crystal as relaxed in r²SCAN+rVV10", "program": "UPET 0.3.1, and the DFT code"}, "caution": "The crystal's structure or ground state is in some doubt; see the notes after the results.", "structure": {"cell": {"a": 12.278}, "sites": [["In", "16e", 0.1295, 0.1295, 0.1295], ["In", "16e", 0.6247, 0.6247, 0.6247], ["Sb", "4a", 0, 0, 0], ["As", "4b", 0.5, 0.5, 0.5], ["As", "24g", 0.5005, 0.25, 0.25]], "relaxed_in": "r²SCAN+rVV10", "starting_structure": "an ordered model of a disordered alloy, made by putting other elements into a structure from the Materials Project or the Crystallography Open Database and relaxing it with the learned potential PET-OMat"}, "ground_state": {"method": "r²SCAN+rVV10", "program": "dft", "energy_above_hull_meV_per_atom": 12, "magnetic_order": "none"}, "notes_on_the_results": {"notes": ["No barrier is given for In by vacancies, since the lowest path that was found between In's own sites needs a hop of 4.50 Å, while As's lie 2.63 Å from them, so that a cycle of jumps through those, which isn't tried, may be lower. So DFT had no sound path to calculate. The search ran in the learned potential PET-MAD, in a supercell of 64 atoms that repeats every 12.3 Å, with the crystal's lattice held. The vacancy and its saddles were then relaxed again in a cell of 256 atoms (21.3 Å), whose energies are given. The vacancy is lowest at In1 (1 atom of Sb has moved 1.4 Å). It is 0.53 eV higher at In2. Energies are counted from the vacancy's lowest form. The vacancy's lowest hops are one from In1 to In1, of 4.18 Å along ⟨110⟩, with its saddle at 1.24 eV; one from In1 to In1, of 4.50 Å along ⟨110⟩, at 1.25 eV; one from In2 to In2, of 4.33 Å along ⟨110⟩, at 1.82 eV. Of 7 candidate hops, 3 were followed to a saddle. As the potential relaxes them, without DFT, the hops that it followed to a saddle cross the crystal in all three directions at 1.25 eV, which fails a check and may be far off. That figure doesn't count as a value. Every barrier, place, length and energy here, but the perfect crystal's, comes from structures that the learned potential relaxed and DFT didn't. Within one search, any second potential only recalculates the energies, with no atom moved, and its figures aren't given here.", "The remaining notes are on the crystal's structure and ground state.", "The ground state's bands, in r²SCAN+rVV10, touch or overlap only slightly, and that functional can close a real gap."]}, "run_times": {"this_calculation": ["The learned potential PET-MAD, relaxations and nudged elastic bands for a vacancy's hops (63 atoms, at least 3 paths, minima and saddles relaxed again with 255 atoms): 3.0 min on 16 vCPUs (Intel Xeon)."]}}